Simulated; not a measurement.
{"film": "amorphous Ga₂O₃", "defect": "two H in an oxygen vacancy", "method": "Plane-wave PAW DFT in VASP 6.6.1, with the potentials In_d, Ga_d_GW, Zn, O and H, at 450 eV, in a periodic amorphous cell of about 72 metal atoms, made self-consistent at the one k-point (¼, ¼, ¼). Each run begins with a rough one in PBEsol, which in a charged cell gives a BRMIX warning, as it starts from neutral atoms. Every run is a single point at a structure that r²SCAN relaxed in our DFT code, in a cell that a learned potential had quenched. A defect's structure is a minimum from a search about one site. It needn't be the lowest there, nor its charge the stable one. The cell has one defect for about 100 O, and a uniform background cancels any charge. Its O are matched to the perfect film's by the least movement, which also names any vacant site, and a distance from the defect is from the nearest of that site and its H. r²SCAN and LAK are meta-GGAs, and HSE06 is a screened hybrid. A shift is a core electron's binding energy, as XPS sees it, less its element's mean in the perfect cell. An initial-state shift has no hole, and is that of the depth of r²SCAN's 1s level, for the metals too. A shift with the hole comes from the cost in total energy of taking an electron from one atom's O 1s, In 3d, Ga 2p or Zn 2p shell and out of the cell, while the valence electrons relax, without spin, and the atoms and the other core electrons are held. That cost less the 1s level's depth is set against its mean over eight O, or two atoms of that metal, drawn at random from the perfect cell, and the difference is added to the initial-state shift. A defect's cell is aligned with the perfect one on the levels of the half of the atoms that lie furthest from the defect. The atoms described are any hydroxyl's O, the nearest metal to any H on metal and, where electrons are trapped, the nearby metal or pair of metals whose spheres gain most s electrons in r²SCAN. Beside an H, those must also match the metals that hold the electrons in our DFT code. If that leaves no O or no metal, the most changed one is added, which is that within 4 Å whose 1s level the defect moves most, up or down. In, Ga and Zn count as bonded to O within 2.65, 2.35 and 2.5 Å, and to H within 2.45, 2.2 and 2.25, and H to O within 1.3.", "film's_making": "The film is modelled by 8 cubic, periodic and stoichiometric cells of 180 atoms, with no surface and no hydrogen of their own. A learned potential cooled each from a melt, at 10 K/ps from 1,900 to 700 K, at no pressure. r²SCAN relaxed the cells to zero pressure, though a cube keeps a shear stress of about 1 GPa, and aged them: it put a vacancy (neutral, and +2) or a proton at each O, or a hydride beside each metal atom, relaxed, undid that and relaxed again, and kept any form that was over 0.04 eV lower with no O–O or metal–metal bond. A wider search can still find lower ones. A sputtered or ALD film isn't made so, and its structure may differ.", "known_errors": "An initial-state shift can have the wrong sign beside a defect: in our first 450 or so defects, r²SCAN's hole added 0.4 to 1.0 eV at a hydroxyl, and took 0.3 to 1.0 eV from a metal with trapped electrons, 0.2 ± 0.1 from a hydride's metal and 0.1 ± 0.2 from an O beside a vacancy. Beside a charged defect that was alone, with no free carriers, the shifts would be roughly 0.2 eV higher for each positive charge and lower for each negative one, which can be 100% of them, and that isn't added. The few drawn atoms leave the zero of the shifts with a hole unsure by about 0.04 eV, or 8% of a shift of 0.5 eV. In five defects' cells, a cutoff of 600 eV or four k-points moved r²SCAN's shifts by at most 0.01 eV, or 2% of their mean size. Between gases, such shifts were within about 5% of those of PySCF with all electrons, though each metal had only two or three gases. No larger cell was tried, and no second code has repeated a film.", "lab_check": "Against hydroxyls' measured O 1s shifts in eight crystalline hydroxides and oxyhydroxides, r²SCAN's were 14% (0.16 eV) off on average, mostly too small, which passes our bar of 25%. LAK's and HSE06's were 12% off. In amorphous InGaZnO₄, ZnGa₂O₄ and ZnAl₂O₄, seven separations of O 1s from a metal's line, less the same in that metal's own oxide, were 92% (0.23 eV) off in r²SCAN, which misses that bar, though the sources themselves scatter by 0.1 to 0.3 eV. The shifts of metal–metal bonds in GaSe and InSe had the right sign and were 33% too small, but are too few for a test. No shift at a vacancy or a hydride was checked.", "series": "XPS shifts: pairs of H in oxygen vacancies in amorphous Ga₂O₃", "cell": {"name": "cell 7, site 179", "atoms_with_no_defect": "Ga72 O108", "side_Å": 12.8, "film's_density_g/cm³": 5.26}, "charge": "0", "hydrogen_is": "two H on metals", "metals_about_the_vacant_site_in_the_perfect_film": "Ga3", "atoms_within_4_Å_of_the_defect_or_described_below,_by_their_numbers_in_this_cell,_xyz_in_Å": "the vacant site: 0.34 -0.79 -0.35; H 179: 0.00 0.00 0.00; H 180: 0.92 -1.74 -1.11; Ga 0: -0.52 -2.32 -1.36; Ga 48: 1.36 0.73 -0.62; Ga 65: -0.19 -1.09 1.35; Ga 59: 2.78 -1.98 0.38; O 114: -0.81 -1.03 -2.86; O 152: -0.95 -2.67 0.87; O 99: 1.51 -1.18 1.94; O 95: 1.62 -3.49 0.72; O 90: 2.90 -0.11 -0.02; O 133: -0.24 -4.15 -1.25; O 169: -1.36 -0.09 2.31; O 130: 1.24 2.37 0.29; O 167: -0.49 2.03 -1.74; O 137: -2.61 0.76 -0.49; O 117: 3.52 -2.73 -1.26; O 110: 1.90 0.60 -2.41; Ga 54: 0.68 -0.19 -3.50; O 123: -2.33 -1.93 -1.08; Ga 38: -2.94 0.68 1.34; O 72: 1.50 -1.54 -4.37; Ga 39: 1.16 -4.90 -2.15; Ga 24: -0.03 -4.44 0.82; O 96: 0.95 1.61 2.94; Ga 5: -2.35 2.33 -1.54; Ga 69: -3.11 -0.46 -1.91; Ga 36: 1.73 -0.02 3.34; Ga 25: 0.66 3.58 -0.99; Ga 52: -0.89 1.50 3.38; O 77: 1.79 -4.33 -3.79; O 150: -0.94 -3.61 -3.92; Ga 46: -2.90 -2.69 0.55; Ga 40: 4.61 -1.94 -2.53; O 127: -2.29 2.23 2.36; Ga 47: 2.07 2.83 1.92", "atoms": [{"line": "O 1s of atom 99", "is": "the most changed O within 4 Å", "neighbours_(and_how_many_O_each_metal_has)": "Ga at 1.80 Å (3 O), Ga at 1.83 Å (4 O), Ga at 2.17 Å (5 O)", "from_the_defect_Å": 2.6, "in_the_perfect_film": "Ga at 1.81 Å (4 O), Ga at 1.84 Å (4 O), Ga at 2.16 Å (5 O)", "moved_from_there_Å": 0.21, "initial-state_shift_in_r²SCAN_eV": -0.17, "of_which_the_change_from_the_perfect_film_eV": 0.35, "shift_with_the_hole_eV": {"r²SCAN": -0.23, "LAK": -0.25, "HSE06": -0.24}}, {"line": "Ga 2p of atom 48", "is": "the nearest metal to an H on metal", "neighbours": "O at 1.85, 1.88 and 1.88 Å; H at 1.66 Å; nearest metal Ga at 2.97 Å", "from_the_defect_Å": 1.66, "in_the_perfect_film": "O at 1.84, 1.86, 1.87 and 1.89 Å; nearest metal Ga at 2.99 Å", "moved_from_there_Å": 0.14, "initial-state_shift_in_r²SCAN_eV": 0.32, "of_which_the_change_from_the_perfect_film_eV": 0.32, "shift_with_the_hole_eV": {"r²SCAN": 0.08, "LAK": 0.1, "HSE06": 0.09}}, {"line": "Ga 2p of atom 0", "is": "the nearest metal to an H on metal", "neighbours": "O at 1.85, 1.87, 2.00 and 2.30 Å; H at 1.58 Å; nearest metal Ga at 3.00 Å", "from_the_defect_Å": 1.58, "in_the_perfect_film": "O at 1.82, 1.84, 1.86 and 1.90 Å; nearest metal Ga at 2.90 Å", "moved_from_there_Å": 0.25, "initial-state_shift_in_r²SCAN_eV": 0.0, "of_which_the_change_from_the_perfect_film_eV": 0.06, "shift_with_the_hole_eV": {"r²SCAN": -0.16, "LAK": -0.15, "HSE06": -0.19}}], "other_atoms_within_4_Å": {"columns": "the atom (and its neighbours), its distance from the defect in Å, its initial-state shift in r²SCAN, and the change in that from the perfect film, in eV", "rows": ["Ga 65 (3 O and 1 H, was 4 O) 1.75 0.29 0.53", "Ga 59 (5 O) 2.39 -0.15 -0.02", "O 114 (Ga3) 2.57 0.26 -0.23", "O 152 (Ga4, was Ga3) 2.59 0.15 0.29", "O 95 (Ga3) 2.62 -1.03 -0.08", "O 90 (Ga3) 2.67 -0.52 0.16", "O 133 (Ga3) 2.67 -0.36 -0.17", "O 169 (Ga3) 2.68 0.09 0.19", "O 130 (Ga3) 2.69 0.24 -0.13", "O 167 (Ga3) 2.72 -0.61 -0.01", "O 137 (Ga3) 2.76 -0.49 0.00", "O 117 (Ga3) 2.78 -0.13 -0.01", "O 110 (Ga3) 2.86 0.05 -0.04", "Ga 54 (4 O) 2.87 -0.40 -0.08", "O 123 (Ga3) 2.99 -0.26 -0.03", "Ga 38 (5 O) 3.30 -0.08 0.07", "O 72 (Ga3) 3.32 -0.31 0.01", "Ga 39 (4 O) 3.33 -0.28 -0.02", "Ga 24 (6 O) 3.44 -0.64 -0.03", "O 96 (Ga3) 3.49 0.59 0.14", "Ga 5 (5 O) 3.65 -0.08 0.01", "Ga 69 (5 O) 3.68 0.15 -0.05", "Ga 36 (4 O) 3.76 0.32 0.18", "Ga 25 (5 O) 3.78 -0.02 -0.04", "Ga 52 (5 O) 3.80 0.07 0.07", "O 77 (Ga3) 3.82 -0.18 0.02", "O 150 (Ga3) 3.85 0.51 0.01", "Ga 46 (5 O) 3.86 0.13 0.06", "Ga 40 (4 O) 3.96 -0.01 -0.05", "O 127 (Ga3) 3.98 -0.24 0.04", "Ga 47 (4 O) 4.00 0.45 0.01"]}, "initial-state_shifts_in_r²SCAN_of_the_cell's_107_O": {"mean_change_from_the_perfect_film_of_the_18_within_4_Å_eV": 0.03, "greatest_eV": {"here": 0.9, "at_the_same_sites_in_the_perfect_film": 0.9}, "number_over_+0.8_eV": {"here": 3, "at_the_same_sites_in_the_perfect_film": 2}}, "mean_seconds_for_one_hole_on_16_vCPUs,_with_the_last_two_starting_from_r²SCAN's_orbitals": {"the start in PBEsol": 234, "r²SCAN": 308, "LAK": 303, "HSE06": 2177}, "run_times": ["r²SCAN ground state, with core levels and field gradients, in VASP, 2 runs (180 to 181 atoms): 668 to 1,113 s each on 16 vCPUs (AMD EPYC).", "single points with a core hole in r²SCAN, then LAK, then HSE06, in VASP, 3 runs (181 atoms): 2,558 to 3,606 s each on 16 vCPUs (AMD EPYC, Intel Xeon).", "LAK ground state, with core levels and field gradients, in VASP (181 atoms): 908 s on 16 vCPUs (AMD EPYC).", "HSE06 ground state, with core levels and field gradients, in VASP (181 atoms): 3,995 s on 16 vCPUs (AMD EPYC)."]}